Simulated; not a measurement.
{"formula": "C18H12Dy2O14", "space_group": "P-1", "property": "surface energy and band edges", "of": {"face": "(1 0 1)", "terminations": ["H, with H (out of C2H) at 0.13 Å, O at 0.33 Å, Dy at 0.44 Å, O at 0.54 Å and H at 1.02 Å beneath it as cut", "H, with H at 0.08 Å, 2 C (out of C2H) at 0.66 Å and O at 1.18 Å beneath it as cut"]}, "method": {"name": "r²SCAN+rVV10 on a slab", "program": "our DFT code"}, "notes": ["The cut isn't flat, but goes round some atoms.", "The cut breaks 5.3 Dy–O (2.23 to 2.37 Å) bonds per nm², besides 1.3 H···O (1.71 Å) hydrogen bonds, for the two new faces together.", "The slab's two sides differ, so its energy and stress are their means, and any pair of numbers is in the order of the terminations.", "The slab is bare and stoichiometric. A learned potential (PET-OMat) chose its cut.", "The remaining notes are on the crystal's structure and ground state.", "Dy is calculated as trivalent, with its 4f electrons held in the core, so their moment and levels are left out. Its PAW file is pslibrary's, regenerated with an added f projector that was set by agreement with VASP.", "The gap in r²SCAN+rVV10 is usually too narrow, but the 4f levels that are left out, above all Pr's and Tb's, can really lie inside a wide gap, and make the real one narrower still."], "caution": "Some of these results are doubtful; see the notes after them.", "values": {"mean_surface_energy_J_per_m2": null, "ionisation_energy_eV": null, "electron_affinity_eV": null}, "structure": {"cell": {"a": 7.028, "b": 7.487, "c": 10.1, "alpha": 75.06, "beta": 72.07, "gamma": 87.9}, "sites": [["Dy", "2i", 0.1862, 0.2844, 0.487], ["H", "2i", 0.2243, 0.4154, 0.1509], ["H", "2i", 0.1895, 0.8028, 0.0857], ["H", "2i", 0.3384, 0.3924, 0.8994], ["H", "2i", 0.2774, 0.6619, 0.3271], ["H", "2i", 0.4387, 0.8069, 0.8494], ["H", "2i", 0.4922, 0.5869, 0.3286], ["C", "2i", 0.0651, 0.4893, 0.8575], ["C", "2i", 0.126, 0.4508, 0.0851], ["C", "2i", 0.1296, 0.464, 0.7095], ["C", "2i", 0.1905, 0.4395, 0.9436], ["C", "2i", 0.2124, 0.9886, 0.2761], ["C", "2i", 0.3264, 0.8879, 0.0478], ["C", "2i", 0.3602, 0.9971, 0.1322], ["C", "2i", 0.419, 0.9286, 0.5569], ["C", "2i", 0.4655, 0.89, 0.916], ["O", "2i", 0.0354, 0.5326, 0.6205], ["O", "2i", 0.1142, 0.8358, 0.3437], ["O", "2i", 0.1961, 0.1278, 0.3246], ["O", "2i", 0.25, 0.9878, 0.6053], ["O", "2i", 0.2719, 0.3587, 0.675], ["O", "2i", 0.3578, 0.5517, 0.3309], ["O", "2i", 0.4722, 0.7655, 0.5908]], "relaxed_in": "r²SCAN+rVV10", "starting_structure": "a measured one from the Crystallography Open Database", "slab": {"atoms": 138, "thickness_A": 19.3, "surface_cell": {"a": 7.49, "b": 10.38, "gamma": 76.9}}}, "ground_state": {"method": "r²SCAN+rVV10", "program": "our DFT code", "energy_above_hull_meV_per_atom": 135, "magnetic_order_without_4f_moments": "none"}, "notes_on_the_results": {"notes": ["As cut, the slab has an electric field inside, from a polar cut or from charge that passes between its sides, and it wasn't relaxed. Another termination of this face needn't have one. Such a field tilts a slab's levels, and makes its energy depend on its thickness. So its figures are unreliable, and none is given as a value."], "on_the_method": {"known_error": "None applies, since it gives no value."}}, "run_times": {"this_property": ["The learned potential PET-OMat, first guess at the structure, which DFT may not use (46 atoms): 18 s on 4 vCPUs (Intel Xeon).", "The learned potential PET-OMat, screening and relaxations of candidate slabs, 8 runs: from 9 s (at most 128 atoms) to 21 min (at most 200 atoms, 8 faces) on 16 vCPUs, summing to 58 min.", "Our DFT code, r²SCAN+rVV10 relaxation in a fixed cell, 2 runs (4 k-points, cell with vacuum, 11 steps): 1.9 min (138 atoms) and 4.0 min (230 atoms) on 16 vCPUs (Intel Xeon).", "Our DFT code, r²SCAN+rVV10 single point, 20 runs: from 6 s (46 atoms, 24 k-points) to 32 min (276 atoms, 24 k-points, cell with vacuum) on 16 vCPUs, summing to 95 min.", "Our DFT code, r²SCAN+rVV10 single point with band energies, 3 runs: from 7 s (46 atoms, 12 k-points, bands at 1 k-point) to 2.6 min (230 atoms, 4 k-points, bands at 14 k-points, cell with vacuum) on 16 vCPUs (Intel Xeon), summing to 2.8 min.", "Our DFT code, HSE06 single point with band energies (46 atoms, 12 k-points, bands at 2 k-points): 1.9 min on 16 vCPUs (AMD EPYC).", "Our DFT code, HSE06 single point (138 atoms, 4 k-points, cell with vacuum): 3.1 h on 32 vCPUs (Intel Xeon).", "Together these used 144 vCPU-hours.", "These runs were for 5 cuts of its faces together."]}}